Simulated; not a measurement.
{"formula": "Sc6ZrIn3", "space_group": "P2_1/m", "property": "magnetic ground state among collinear orders", "method": {"name": "r²SCAN", "program": "dft", "known_error": "On metals with no moment on V to Ni or in an f shell in our tests, it told rightly whether a magnet has a net moment or is an antiferromagnet in 4 of 7, gave moments to 7 of 18 that have no magnetic order, and made weak magnets' moments several times too large. Its competing phases and elements may have used any of our builds. Put on one zero, their energies agreed within 0.13 meV per atom in nine of ten, but about one magnetic run in fifty ended in another state."}, "notes": ["The moments are spins alone, and a site's is that within a sphere whose radius is about 0.4 of its atom's shortest bond.", "A label such as Sc1 counts that element's sites, in the structure's order."], "caution": "Some of these results are doubtful; see the notes after them.", "structure": {"cell": {"a": 8.825, "b": 5.021, "c": 11.069, "beta": 109.29}, "sites": [["Sc", "2e", 0.0465, 0.25, 0.4188], ["Sc", "2e", 0.2448, 0.25, 0.0166], ["Sc", "2e", 0.3584, 0.25, 0.328], ["Sc", "2e", 0.4161, 0.25, 0.6217], ["Sc", "2e", 0.6532, 0.25, 0.2162], ["Sc", "2e", 0.84, 0.25, 0.8198], ["Zr", "2e", 0.5385, 0.25, 0.9227], ["In", "2e", 0.1398, 0.25, 0.7227], ["In", "2e", 0.7225, 0.25, 0.526], ["In", "2e", 0.9496, 0.25, 0.1168]], "relaxed_in": "r²SCAN", "starting_structure": "a calculated one from the Alexandria database"}, "values": {"magnetic_order": "antiferromagnetic", "kind_of_order_is_decided_in_this_method": false, "net_moment_μB_per_formula_unit": 0.0, "site_moments_μB": {"Sc1": [0.33, -0.33], "Sc2": [0.06, -0.06], "Sc3": [0.36, -0.36], "Sc4": [0.16, -0.16], "Sc5": [0.11, -0.11], "Sc6": [0.04, -0.04], "Zr": [0.39, -0.39], "In2": [0.06, -0.06]}, "list_of_orders": [{"order": "the ground state's order (spins opposed in none of the Sc3–Sc4 pairs at 3.14 Å, all of the Sc4–Zr pairs at 3.14 Å, none of the Sc1–Sc1 pairs at 3.34 Å, none of the Sc1–Sc4 pairs at 4.69 Å, half of the Sc1–Zr pairs at 5.83 Å and all at 5.86 Å)", "energy_meV_per_magnetic_atom": -3.5}, {"order": "parallel spins (no moment on Zr)", "energy_meV_per_magnetic_atom": 0}, {"order": "another order (0.3 μB on only 1/3 of the Sc and 0.1 μB on Zr)", "energy_meV_per_magnetic_atom": 3.6}]}, "ground_state": {"method": "r²SCAN", "program": "dft", "energy_above_hull_meV_per_atom": 91}, "notes_on_the_results": {"notes": ["By their coarse meshes of k-points, the list's energies can be several meV off.", "The magnetic order is undecided, since the lowest states are too close to rank with confidence. One of them has a net moment of 1.4 μB per formula unit, and the values are for another. Spins are opposed in all of the Zr–Zr pairs at 3.23 Å and in none of the Sc1–Sc1 pairs at 3.34 Å. DFT often gives a metal weak moments that the real one lacks, so this one's may not be real.", "This is the lowest state found from 34 collinear starts. The list's distances and energies, per magnetic atom, are from rougher runs with fewer k-points, on the structure relaxed from parallel spins. With the full k-points, and relaxed only where that promised a gain, this state lies 3.6 meV per magnetic atom below parallel spins. Relaxing this order promised next to no gain, so its structure is the one to which the parallel start relaxed. The list leaves out further states, from +4.7 up. The atoms that count as magnetic here are 1/3 of the Sc and all of the Zr."]}}